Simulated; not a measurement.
{"formula": "Bi2ZnB2O7", "space_group": "Pba2", "property": "relaxed structure and ground state", "method": {"name": "r²SCANh", "program": "dft", "in_general": "The crystal is relaxed with density functional theory in a plane-wave PAW code, using r²SCANh, a hybrid of r²SCAN with a tenth of exact exchange, with spin. DFT starts from a learned potential's guess (PET-MAD or PET-OMat) where that lies near the starting structure, and from the starting structure too where the guess goes far. A few collinear magnetic orders are tried wherever a moment survives, and the relaxation keeps the starting symmetry unless such an order lowers it. All this is at 0 K, for perfectly ordered crystals, without zero-point energy, spin–orbit coupling, a Hubbard U or long-range dispersion forces. Here r²SCAN relaxes each crystal first and searches its magnetic orders. r²SCANh then relaxes it again on a coarser k-mesh, and its energy is corrected to the usual mesh by the change that r²SCAN shows between the two. That leaves an error of about 2 meV per atom in an insulator, and up to 20 in a metal. Where both functionals give a crystal no moments and a gap of over 0.15 eV, and r²SCAN shows that the coarser mesh displaces its structure, that is corrected in the same way.", "caveats": ["Spin–orbit coupling, which is left out, may narrow this gap. In our tests on 266 insulators with bismuth, pooled over methods from PBE and r²SCAN to hybrids and G₀W₀, it took 0.45 eV off the gap in the median, and up to 1.7."]}, "values": {"volume_Å3_per_atom": 12.11, "density_g_per_cm3": 7.05, "formation_energy_eV_per_atom": -1.936, "band_gap_eV": 3.66, "least_direct_gap_eV": 3.88, "magnetic_order": "none"}, "structure": {"cell": {"a": 10.81, "b": 10.998, "c": 4.888}, "sites": [["Bi", "4c", 0.0158, 0.1877, 0.0021], ["Bi", "4c", 0.1805, 0.5335, 0], ["Zn", "4c", 0.2409, 0.2602, 0.5105], ["B", "4c", 0.0153, 0.6269, 0.4572], ["B", "4c", 0.1158, 0.9806, 0.496], ["O", "2a", 0, 0, 0.6203], ["O", "2b", 0, 0.5, 0.3681], ["O", "4c", 0.0218, 0.6417, 0.7531], ["O", "4c", 0.0856, 0.2981, 0.3327], ["O", "4c", 0.131, 0.6715, 0.3153], ["O", "4c", 0.1348, 0.0247, 0.2416], ["O", "4c", 0.198, 0.9161, 0.643], ["O", "4c", 0.1997, 0.1751, 0.8439]], "relaxed_in": "r²SCANh", "starting_structure": "a measured one from the Crystallography Open Database", "before_relaxation": {"space_group": "Pba2", "cell": {"a": 10.823, "b": 11.016, "c": 4.884}, "sites": [["Bi", "4c", 0.0155, 0.1881, 0], ["Bi", "4c", 0.1813, 0.5331, 0.002], ["Zn", "4c", 0.2403, 0.2593, 0.5101], ["B", "4c", 0.0143, 0.626, 0.4534], ["B", "4c", 0.1162, 0.9792, 0.4934], ["O", "2a", 0, 0, 0.6204], ["O", "2b", 0, 0.5, 0.3654], ["O", "4c", 0.0214, 0.6423, 0.7556], ["O", "4c", 0.0863, 0.3003, 0.3263], ["O", "4c", 0.1303, 0.672, 0.3135], ["O", "4c", 0.1362, 0.0229, 0.2442], ["O", "4c", 0.1957, 0.912, 0.6478], ["O", "4c", 0.1997, 0.1749, 0.8457]]}}, "measured": ["Measured at an unlisted temperature: a = 10.823 Å, b = 11.016 Å and c = 4.884 Å (Li et al., Crystal Growth & Design, 2009; COD 4509555). The relaxed volume is 0.2% smaller. In the measured cell, the relaxed fractional coordinates put every atom within 0.06 Å of its measured place."], "notes_on_the_results": {"notes": ["Relaxed Bi₂ZnB₂O₇: space group Pba2, 48 atoms in the primitive cell, 12.11 Å³ per atom, 7.05 g/cm³", "Neighbours: Bi1 has 6 O at 2.14 to 2.79 Å [2 more O at 3.08 to 3.12 Å]. Bi2 has 6 O at 2.16 to 2.68 Å [2 more O at 3.15 to 3.22 Å]. Zn has 4 O (1 at 1.93, 2 at 1.94 and 1 at 1.95 Å) [ZnO₄ tetrahedron, angles 103 to 120°]. B1 has 4 O at 1.46 to 1.51 Å. B2 has 3 O (2 at 1.35 and 1 at 1.41 Å). O1 and O2 have 2 B at 1.41 to 1.47 Å (129 to 146° apart) and 2 Bi at 2.68 to 2.79 Å. O3 and O6 have 1 B at 1.35 to 1.46 Å and 2 Bi at 2.27 to 2.50 Å. O4 has 1 B at 1.50 Å, 1 Zn at 1.94 Å and 1 Bi at 2.16 Å. O5 has 1 B at 1.51 Å, 1 Zn at 1.94 Å (B–O–Zn 122°) and 2 Bi at 2.23 and 2.69 Å. O7 has 1 B at 1.35 Å, 1 Zn at 1.95 Å (B–O–Zn 121°) and 1 Bi at 2.54 Å. O8 has 1 Zn at 1.93 Å and 2 Bi at 2.14 and 2.16 Å. The shortest Bi–B distance is 3.04 Å, Bi–Zn 3.51 Å and Bi–Bi 3.70 Å.", "Formation energy: −1.936 eV per atom, from rhombohedral Bi (space group R-3m), hcp Zn (space group P6_3/mmc), α-rhombohedral B (space group R-3m) and O₂ molecules.", "Magnetism: no moments.", "r²SCAN had relaxed the crystal to 12.18 Å³ per atom.", "Band gap (r²SCANh): 3.66 eV, indirect, from Γ to the zone-boundary point k = (0, 0, 0.5). The least direct gap is 3.88 eV, at the zone-boundary point k = (0, 0, 0.5). Spin–orbit coupling, which is left out, may narrow this gap. In our tests on 266 insulators with bismuth, pooled over methods from PBE and r²SCAN to hybrids and G₀W₀, it took 0.45 eV off the gap in the median, and up to 1.7. On this structure r²SCAN's gap is 2.98 eV, and its least direct gap is 3.17 eV. Here k is in the reciprocal axes of the conventional cell."]}, "run_times": {"this_calculation": ["The learned potential PET-MAD, first guess at the structure, which DFT may not use (48 atoms): 22 s on 4 vCPUs (AMD EPYC).", "r²SCAN single point, 3 runs (48 atoms): from 30 s (16 k-points, spin-polarised) to 36 s (72 k-points) on 16 vCPUs, summing to 96 s.", "r²SCAN single point (48 atoms, 8 k-points): 25 s on 4 vCPUs (Intel Xeon).", "r²SCAN relaxation (48 atoms, 16 k-points, 6 steps): 63 s on 16 vCPUs (Intel Xeon).", "r²SCANh relaxation (48 atoms, 8 k-points, 7 steps): 2.6 min on 16 vCPUs (Intel Xeon).", "r²SCAN single point with band energies, 2 runs (48 atoms, 24 k-points): 24 s (bands at 16 k-points) and 58 s (bands at 54 k-points) on 16 vCPUs (Intel Xeon).", "r²SCANh single point with band energies (48 atoms, 45 k-points, bands at 1 k-point): 3.0 min on 32 vCPUs (Intel Xeon).", "Together these used 3.5 vCPU-hours."]}}